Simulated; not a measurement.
{"formula": "CoRhPt", "space_group": "C2/m", "property": "electric field gradients and quadrupole couplings", "method": {"name": "r²SCAN", "program": "dft", "known_error": "These runs use the DFT code's usual PAW data, as the ground state did."}, "notes": ["The gradients are for atoms at rest. Vzz is the tensor's principal value of largest size. A coupling is the size of eQVzz/h, for the isotope's tabulated quadrupole moment Q (Stone, IAEA, INDC(NDS)-0833, 2021).", "Spin–orbit coupling is left out, which can move the gradients at and beside Pt. In our tests it moved some heavy elements' by next to nothing, and Bi's in Bi₂Se₃ by over half.", "We haven't compared a gradient at Pt with measurement, so the known error doesn't cover it.", "The gradients are those of the magnetic state, whose order, uneven filling of the orbitals or slight distortion can give a site a gradient or an asymmetry that the structure's symmetry forbids. Where it makes a site's atoms differ, the largest is given. An NQR line leaves out the hyperfine field of that order, which would split it.", "The remaining notes are on the crystal's structure and ground state.", "r²SCAN puts the magnetic metals Cr, Fe and Co too low in energy beside many of their compounds, so one that has been made can seem unstable, most of all where that element is among its competing phases.", "The magnetic orders were compared without spin–orbit coupling, which is strong on Rh, and can change which is lowest.", "r²SCAN can give a metal moments that are too large, or that the real one lacks, and can choose the wrong order."], "caution": "Some of these results are doubtful; see the notes after them.", "structure": {"cell": {"a": 11.379, "b": 2.708, "c": 5.435, "beta": 103.77}, "sites": [["Co", "4i", 0.002, 0, 0.2688], ["Rh", "4i", 0.3408, 0, 0.419], ["Pt", "4i", 0.3444, 0, 0.9213]], "relaxed_in": "r²SCAN", "starting_structure": "a calculated one from the Alexandria database"}, "values": {"sites": {"Co": {"Vzz_1e21_V_per_m2": 2.59, "asymmetry": 0.28, "isotope": "59Co", "quadrupole_coupling_size_MHz": 26.3, "highest_NQR_line_MHz": 5.58}, "Rh": {"Vzz_1e21_V_per_m2": 1.08, "asymmetry": 0.23}, "Pt": {"Vzz_1e21_V_per_m2": 5.67, "asymmetry": 0.34, "Vzz_axis": "at 48° to its shortest bond (to Co)"}}}, "ground_state": {"method": "r²SCAN", "program": "dft", "energy_above_hull_meV_per_atom": 24, "magnetic_order": "ferromagnetic"}, "notes_on_the_results": {"notes": ["By Löwdin's projections in the DFT code, Pt's d orbitals hold 9.00 electrons, and dxy + dx²−y² − (dxz + dyz)/2 − dz² is −0.06, with z along the axis of Vzz. These counts move charge from anions to cations, so they compare only between sites with like neighbours, and to about 0.03 electron. A positive imbalance makes Vzz more positive, but uneven p orbitals, which aren't counted, often outweigh it.", "The gradient at Pt is what is left of large parts that cancel.", "At Co and Rh, a coarser mesh of k-points may change the gradient by up to a quarter, or by 0.04 × 10²¹ V/m² where it is small."]}, "run_times": {"this_property": ["r²SCAN single point with electric field gradients (6 atoms, 5,184 k-points, spin-polarised): 90 s on 16 vCPUs (Intel Xeon).", "r²SCAN single point with electric field gradients on a coarser k-mesh as a check (6 atoms, 2,304 k-points, spin-polarised): 6.3 min on 16 vCPUs (Intel Xeon).", "r²SCAN single point (6 atoms, 1,200 k-points, spin-polarised): 25 s on 16 vCPUs (AMD EPYC).", "Together these used 2.2 vCPU-hours."]}}